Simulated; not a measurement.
{"formula": "Zr6Co5Ni", "space_group": "Immm", "property": "orbital make-up of the electronic states", "method": {"name": "r²SCAN, with Löwdin's projections of the states", "program": "our DFT code", "known_error": "In our tests on 61 crystals, our DFT code and VASP agreed within 0.05 eV on a centre and 1 point on a share nine times in ten, but another choice of orbitals often changes a share by 10 to 60% of itself, and typically moves a centre by 0.1 eV, or by 0.3 for an early metal's d and 0.7 for a metal's p."}, "notes": ["Our DFT code projects the states on free atoms' orbitals, made orthogonal by Löwdin's method, and our own script averages over energy, so counts and shares are approximate.", "A shell's centre is the mean energy of the middle 80% of its filled states, over all its element's atoms, and its marks are the means around their 10% and 90% points. Its count includes its share of the bonds, so a formally empty shell has one too.", "Energies are from the Fermi level, and states are counted down to −12 eV, or −17 for Zr 4d. A shell may have gaps between its marks, so its centre is a mean and needn't be a level. Weight in a distant band can pull a mark far out, and the centre too.", "Densities of states are of both spins, and are converged to about 5%, except beside narrow peaks and in dips. Those at the Fermi level are averaged over about 0.1 eV, so beside a steep edge they take in its tail.", "The rest of the states lies in shells that aren't named, such as most elements' outer s, or in no orbital, as between the atoms. Most metals' empty p shells aren't projected on, so their neighbours' counts and shares take in part of that weight.", "The remaining notes are on the crystal's structure and ground state.", "r²SCAN puts the magnetic metals Cr, Fe and Co too low in energy beside many of their compounds, so one that has been made can seem unstable, most of all where that element is among its competing phases.", "r²SCAN can give a metal moments that are too large, or that the real one lacks, and can choose the wrong order."], "values": {"filled_shells": {"Zr 4d": {"electrons_per_atom": 3.2, "centre_eV": -2.35, "lower_mark_eV": -4.2, "upper_mark_eV": -0.5}, "Co 3d": {"electrons_per_atom": 7.7, "centre_eV": -2.42, "lower_mark_eV": -3.7, "upper_mark_eV": -1.3}, "Ni 3d": {"electrons_per_atom": 8.8, "centre_eV": -2.32, "lower_mark_eV": -3.4, "upper_mark_eV": -1.1}}, "states_at_the_fermi_level_per_eV_per_atom": 0.6, "mean_states_per_eV_per_atom_in_ranges_from_the_fermi_level": {"−1.5 to 0 eV": 0.84, "−0.3 to 0 eV": 0.68, "0 to 0.3 eV": 0.59, "0 to 1.5 eV": 0.93}, "shares_at_the_fermi_level_percent": {"Zr 4d": 57, "Co 3d": 18, "Ni 3d": 6, "the rest": 19}, "states_at_the_fermi_level_per_eV_per_atom_of_its_element": {"Zr 4d": 0.68, "Co 3d": 0.26, "Ni 3d": 0.47}}, "structure": {"cell": {"a": 4.542, "b": 6.406, "c": 13.625}, "sites": [["Zr", "4g", 0, 0.2503, 0], ["Zr", "8l", 0, 0.2494, 0.3335], ["Co", "2b", 0, 0.5, 0.5], ["Co", "4i", 0, 0, 0.1657], ["Co", "4j", 0.5, 0, 0.3334], ["Ni", "2c", 0.5, 0.5, 0]], "relaxed_in": "r²SCAN", "starting_structure": "a calculated one from the Alexandria database"}, "ground_state": {"method": "r²SCAN", "program": "our DFT code", "energy_above_hull_meV_per_atom": 32, "magnetic_order": "ferrimagnetic"}, "notes_on_the_results": {"notes": ["Within 1.5 eV of the Fermi level the density of states, per eV and atom and averaged over about 0.1 eV, is highest (1.93) at the lower end of that range. Within 1.5 eV of the Fermi level it is lowest (0.53) at −0.65 eV."]}, "run_times": {"this_property": ["Our DFT code, r²SCAN single point with density of states (12 atoms, 8×8×8 k-mesh, 15×15×15 k-mesh for the density of states, spin-polarised): 2.5 min on 16 vCPUs (AMD EPYC)."]}}